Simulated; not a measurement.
{"formula": "LaTe3", "space_group": "Cmcm", "property": "surface energy and work function", "of": {"face": "(0 1 0)", "termination": "2 Te, with La at 2.63 Å beneath it as cut"}, "method": {"name": "r²SCAN+rVV10 on a slab", "program": "dft", "known_error": "In our r²SCAN tests, work functions were 0.2 eV too low on average and up to 0.7 (37 faces of 16 crystals), and five elements' mean surface energies within 21% of measurement; compounds' are untested."}, "notes": ["The surface stress is rough: in our test on one face of a metal, it went from 0.8 to 1.9 N/m with the mesh and the thickness.", "Layers, chains or molecules can stay where the learned potential left them, with forces under the limit, so the outer atoms' moves are unsure.", "The cut breaks no bond between nearest neighbours.", "The slab is bare and stoichiometric. A learned potential (PET-OMat) chose its cut and starting positions, from which r²SCAN+rVV10 relaxed it. A reconstruction may have been missed, and no other thickness was tried.", "The values leave out spin–orbit coupling."], "structure": {"cell": {"a": 4.432, "b": 26.629, "c": 4.384}, "sites": [["La", "4c", 0, 0.1693, 0.25], ["Te", "4c", 0, 0.2956, 0.25], ["Te", "4c", 0, 0.5709, 0.25], ["Te", "4c", 0, 0.9295, 0.25]], "relaxed_in": "r²SCAN+rVV10", "starting_structure": "a calculated one from the Materials Project", "slab": {"atoms": 8, "thickness_A": 13.3, "surface_cell": {"a": 4.38, "b": 4.43, "gamma": 90.0}}}, "values": {"surface_energy_J_per_m2": 0.18, "cleavage_energy_meV_per_A2": 22.2, "work_function_eV": 5.21, "tensile_surface_stress_averaged_over_directions_N_per_m": 0.0, "outer_atoms_move_out_from_slab_middle_A": {"Te": 0.0}}, "measured": ["Measured on LaTe3 (Cmcm): work function 4.7 eV (film, 20 nm, (010) face, Kelvin probe force microscopy immediately after exfoliation)."], "ground_state": {"method": "r²SCAN+rVV10", "program": "dft", "energy_above_hull_meV_per_atom": 0, "magnetic_order": "none"}, "run_times": {"this_property": ["The learned potential PET-OMat, first guess at the structure, which DFT may not use (8 atoms): 9 s on 4 vCPUs (AMD EPYC).", "The learned potential PET-OMat, screening and relaxations of candidate slabs (at most 112 atoms, 14 faces): 1.8 min on 16 vCPUs (AMD EPYC).", "r²SCAN+rVV10 relaxation in a fixed cell (8 atoms, 81 k-points, cell with vacuum, 2 steps): 19 s on 4 vCPUs (AMD EPYC).", "r²SCAN+rVV10 single point, 2 runs (8 atoms): 31 s (169 k-points, cell with vacuum) and 81 s (845 k-points) on 4 vCPUs (Intel Xeon).", "Together these used 38 vCPU-minutes."]}}